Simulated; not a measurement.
{"formula": "La6Sn2Si", "space_group": "Amm2", "property": "orbital make-up of the electronic states", "method": {"name": "r²SCAN, with Löwdin's projections of the states", "program": "our DFT code", "known_error": "In our tests on 61 crystals, our DFT code and VASP agreed within 0.05 eV on a centre and 1 point on a share nine times in ten, but another choice of orbitals often changes a share by 10 to 60% of itself, and typically moves a centre by 0.1 eV, or by 0.3 for an early metal's d and 0.7 for a metal's p."}, "notes": ["Our DFT code projects the states on free atoms' orbitals, made orthogonal by Löwdin's method, and our own script averages over energy, so counts and shares are approximate.", "A shell's centre is the mean energy of the middle 80% of its filled states, over all its element's atoms, and its marks are the means around their 10% and 90% points. Its count includes its share of the bonds, so a formally empty shell has one too.", "Energies are from the Fermi level, and states are counted down to −12 eV, or −17 for La 5d, Sn 5s, Sn 5p and Si 3p. A shell may have gaps between its marks, so its centre is a mean and needn't be a level. Weight in a distant band can pull a mark far out, and the centre too.", "Densities of states are of both spins, and are converged to about 5%, except beside narrow peaks and in dips. Those at the Fermi level are averaged over about 0.1 eV, so beside a steep edge they take in its tail.", "The rest of the states lies in shells that aren't named, such as most elements' outer s, or in no orbital, as between the atoms. Most metals' empty p shells aren't projected on, so their neighbours' counts and shares take in part of that weight.", "The d shell of La is wide enough to take in part of the neighbours' states, so its weight in the filled states and at the Fermi level can be too high.", "The f shell of La is empty in the free atom, so its count is mixed in from other states, and its weight in the filled states and at the Fermi level depends much on the projection.", "These states are calculated without spin–orbit coupling, which would split Sn 5p."], "caution": "The crystal's structure or ground state is in some doubt; see the notes after the results.", "values": {"filled_shells": {"La 5d": {"electrons_per_atom": 2.2, "centre_eV": -1.34, "lower_mark_eV": -4.7, "upper_mark_eV": -0.2}, "La 4f": {"electrons_per_atom": 0.1, "centre_eV": -0.99, "lower_mark_eV": -3.1, "upper_mark_eV": -0.1}, "Sn 5s": {"electrons_per_atom": 1.3, "centre_eV": -6.9, "lower_mark_eV": -7.2, "upper_mark_eV": -6.4}, "Sn 5p": {"electrons_per_atom": 2.9, "centre_eV": -1.59, "lower_mark_eV": -2.6, "upper_mark_eV": -0.8}, "Si 3p": {"electrons_per_atom": 2.9, "centre_eV": -1.87, "lower_mark_eV": -2.6, "upper_mark_eV": -1.0}}, "states_at_the_fermi_level_per_eV_per_atom": 0.71, "mean_states_per_eV_per_atom_in_ranges_from_the_fermi_level": {"−1.5 to 0 eV": 0.95, "−0.3 to 0 eV": 0.94, "0 to 0.3 eV": 0.81, "0 to 1.5 eV": 1.08}, "shares_at_the_fermi_level_percent": {"La 5d": 75, "La 4f": 8, "Sn 5p": 6, "Si 3p": 3, "the rest": 8}, "states_at_the_fermi_level_per_eV_per_atom_of_its_element": {"La 5d": 0.79, "La 4f": 0.082, "Sn 5s": 0.007, "Sn 5p": 0.21, "Si 3p": 0.21}}, "structure": {"cell": {"a": 4.535, "b": 14.713, "c": 8.687}, "sites": [["La", "2a", 0, 0, 0], ["La", "2b", 0.5, 0, 0.2673], ["La", "4d", 0, 0.1052, 0.5867], ["La", "4e", 0.5, 0.2007, 0.9264], ["Sn", "4d", 0, 0.1816, 0.2185], ["Si", "2b", 0.5, 0, 0.7614]], "relaxed_in": "r²SCAN", "starting_structure": "a calculated one from the Alexandria database"}, "ground_state": {"method": "r²SCAN", "program": "our DFT code", "energy_above_hull_meV_per_atom": 40, "magnetic_order": "ferromagnetic", "kind_of_order_is_decided_in_this_method": false}, "notes_on_the_results": {"notes": ["Within 1.5 eV of the Fermi level the density of states, per eV and atom and averaged over about 0.1 eV, is highest (2.02) at the upper end of that range. Within 1.5 eV of the Fermi level it is lowest (0.30) at −0.80 eV.", "The remaining notes are on the crystal's structure and ground state.", "Started from a learned potential's guess instead, DFT relaxes the crystal into another form, with space group P-62m and 33.39 Å³ per atom, which is 40 meV per atom lower.", "The crystal lies 40 meV per atom above another structure of this formula, one from Alexandria in space group P-62m.", "The magnetic order is undecided, since a rougher run with opposed spins, which are slight within the atomic spheres, ended near or below parallel spins and wasn't followed up. DFT often gives a metal weak moments that the real one lacks, so this one's may not be real."]}, "run_times": {"this_property": ["Our DFT code, r²SCAN single point with density of states, 3 runs (9 atoms, 1,215-point k-mesh for the density of states, spin-polarised): from 2.4 min (200 k-points) to 5.1 min (588 k-points) on 16 vCPUs (AMD EPYC), summing to 12 min."]}}